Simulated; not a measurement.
{"formula": "RbLaPdO3", "space_group": "C2/m", "property": "band gap", "method": {"name": "HSE06, without phonons or spin–orbit coupling, but for the values that name the coupling", "program": "dft", "known_error": "We have no test on such crystals, and in our tests on nine compounds of Pd, Pt or Ir without moments, none an oxide, fluoride or chloride, HSE06 missed the measured gap by 0.3 eV on average, either way."}, "notes": ["Coordinates of k are in the reciprocal axes of the conventional cell."], "structure": {"cell": {"a": 13.509, "b": 3.997, "c": 7.804, "beta": 105.18}, "sites": [["Rb", "4i", 0.1398, 0, 0.0625], ["La", "4i", 0.1501, 0, 0.5797], ["Pd", "4i", 0.4921, 0, 0.7149], ["O", "4i", 0.0075, 0, 0.314], ["O", "4i", 0.3333, 0, 0.6296], ["O", "4i", 0.3519, 0, 0.2275]], "relaxed_in": "r²SCAN", "starting_structure": "a calculated one, made by putting other elements into a structure from the Materials Project or the Crystallography Open Database and relaxing it with the learned potential PET-OMat"}, "values": {"band_gap_eV": 2.14, "gap_type": "indirect", "valence_top_at": "zone-boundary point k = (0.5, 0.5, 0)", "conduction_bottom_at": "zone-boundary point k = (1, 0, 0)", "least_direct_gap_eV": 2.55, "least_direct_gap_at": "zone-boundary point k = (1, 0, 0)", "band_gap_with_spin_orbit_eV": 2.15}, "ground_state": {"method": "r²SCAN", "program": "dft", "energy_above_hull_meV_per_atom": 0, "band_gap_eV": 0.66, "magnetic_order": "none"}, "notes_on_the_results": {"notes": ["The gap with spin–orbit coupling is HSE06's, plus the 0.01 eV that the coupling adds to the gap in r²SCAN on this structure."]}, "run_times": {"this_property": ["HSE06 single point with band energies (12 atoms, 80 k-points, bands at 3 k-points): 24 s on 16 vCPUs (Intel Xeon).", "r²SCAN+SOC single point with band energies (12 atoms, 80 k-points, with a search for the band edges over many further k-points): 14 s on 16 vCPUs (AMD EPYC).", "Together these used 10 vCPU-minutes.", "Of these, the runs added for a study of the band edges with spin–orbit coupling (methods run: r²SCAN+SOC) used 3.7 vCPU-minutes.", "A calculation may also rest on runs that weren't added for it."]}}